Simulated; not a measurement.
{"formula": "V2Co3Pt4", "space_group": "C2/m", "property": "relaxed structure and formation energy", "method": {"name": "r²SCAN", "program": "dft", "known_error": "On magnetic metals in our tests, it missed measured formation enthalpies by 0.08 eV per atom and volumes by 2% on average. Its competing phases and elements may have used any of our builds. Put on one zero, their energies agreed within 0.13 meV per atom in nine of ten, but about one magnetic run in fifty ended in another state."}, "notes": ["A learned potential took the relaxation's first steps, and DFT finished it. No distortion of lower symmetry was looked for, except any that an order of spins or orbitals brings, so the crystal may be unstable against one.", "The values with spin–orbit coupling rest on a further run, with no atom moved and the spins started along c. All the others leave it out.", "The hull is built from a list of measured and predicted phases of these elements, in the same method. Most of those were relaxed by a learned potential and then loosely by DFT, which in a few left the potential's cell as it was.", "In our tests the cohesive energies of 22 transition metals missed by 0.4 eV per atom on average, and a compound carries its elements' errors in proportion.", "The states at the Fermi level are averaged over about 0.1 eV.", "A label such as Co1 counts that element's sites, in the structure's order.", "The formation energy is relative to bcc V, ferromagnetic fcc Co (lower in r²SCAN than its usual form) and fcc Pt.", "Our list of phases has no other structure of this formula, so none was compared.", "r²SCAN puts the magnetic metals Cr, Fe and Co too low in energy beside many of their compounds, so one that has been made can seem unstable, most of all where that element is among its competing phases. In our tests, the formation energies of CoSb, Co₂P, Zr₂Co, HfCo₂, FeGe, FeSi and Cr₃Si lay about 0.1 to 0.2 eV per atom above measured ones, but those of Pt's alloys with Cr or Fe (CrPt₃, FePt, FePt₃ and Fe₃Pt) lay about as far below.", "r²SCAN can give a metal moments that are too large, or that the real one lacks, and can choose the wrong order."], "structure": {"cell": {"a": 8.423, "b": 3.828, "c": 7.907, "beta": 109.03}, "sites": [["V", "4i", 0.3236, 0, 0.7638], ["Co", "2a", 0, 0, 0], ["Co", "4i", 0.3396, 0, 0.449], ["Pt", "4i", 0.0131, 0, 0.3333], ["Pt", "4i", 0.336, 0, 0.111]], "relaxed_in": "r²SCAN", "before_relaxation": {"source": "a calculated one from the Alexandria database", "space_group": "C2/m", "cell": {"a": 8.435, "b": 3.819, "c": 7.943, "beta": 108.08}, "sites": [["V", "4i", 0.3284, 0, 0.7659], ["Co", "2a", 0, 0, 0], ["Co", "4i", 0.3332, 0, 0.4533], ["Pt", "4i", 0.0094, 0, 0.3329], ["Pt", "4i", 0.3349, 0, 0.1111]]}}, "values": {"formation_energy_eV_per_atom": -0.354, "energy_above_hull_meV_per_atom": 56, "cohesive_energy_eV_per_atom": 5.49, "band_gap_eV": 0.0, "states_at_fermi_level_per_eV_per_atom": 0.78, "unenhanced_sommerfeld_coefficient_mJ_per_K2_per_mol_of_atoms": 1.85, "density_g_per_cm3": 14.59, "volume_Å3_per_atom": 13.39, "magnetic_order": "ferrimagnetic", "kind_of_order_is_decided_in_this_method": true, "net_moment_μB_per_formula_unit": 4.13, "formation_energy_with_spin_orbit_eV_per_atom": -0.348, "band_gap_with_spin_orbit_eV": 0.0, "states_at_fermi_level_with_spin_orbit_per_eV_per_atom": 0.79, "dimensions_of_bonding": 3, "is_polar": false, "nearest_neighbours_Å": {"V–Co": 2.54, "Co–Pt": 2.6}, "neighbours": {"V": "5 Co (1 at 2.54, 2 at 2.62 and 2 at 2.75 Å) and 7 Pt at 2.61 to 2.71 Å [cuboctahedron]", "Co1": "8 Pt (2 at 2.60, 4 at 2.67 and 2 at 2.68 Å) and 4 V at 2.75 Å [cuboctahedron]", "Co2": "3 V (1 at 2.54 and 2 at 2.62 Å), 3 Co (1 at 2.56 and 2 at 2.72 Å) and 6 Pt (3 at 2.60, 1 at 2.66 and 2 at 2.74 Å) [cuboctahedron]", "Pt1": "6 Co (4 at 2.60 and 2 at 2.74 Å), 3 V (2 at 2.61 and 1 at 2.69 Å) and 3 Pt (2 at 2.70 and 1 at 2.72 Å) [cuboctahedron]", "Pt2": "4 Co (1 at 2.66, 2 at 2.67 and 1 at 2.68 Å), 4 Pt (2 at 2.68 and 2 at 2.70 Å) and 4 V (2 at 2.70 and 2 at 2.71 Å) [cuboctahedron]"}, "shortest_distances_of_other_pairs_Å": {"V–V": 3.83}, "lowest_mixture_of_other_formulas": [{"formula": "VPt2", "space_group": "Immm", "share_of_atoms": 0.667, "formation_energy_eV_per_atom": -0.615, "structure_is_from": "the Materials Project"}, {"formula": "Co", "share_of_atoms": 0.333}], "energy_above_that_mixture_meV_per_atom": 56}, "run_times": {"relaxation_and_ground_state": ["The learned potential PET-OMat, first guess at the structure, which DFT may not use (9 atoms): 10 s on 4 vCPUs (AMD EPYC).", "r²SCAN single point (9 atoms, 72 k-points, spin-polarised): 51 s on 4 vCPUs (AMD EPYC).", "r²SCAN relaxation, 3 runs (spin-polarised): from 29 s (9 atoms, 320 k-points, 7 steps) to 60 s (18 atoms, 168 k-points, 6 steps) on 16 vCPUs (AMD EPYC), summing to 2.2 min.", "r²SCAN single point (9 atoms, 400 k-points, light settings): 21 s on 4 vCPUs (AMD EPYC).", "r²SCAN single point, 33 runs (spin-polarised): from 13 s (9 atoms, 400 k-points, light settings) to 63 s (18 atoms, 240 k-points, light settings) on 16 vCPUs (AMD EPYC), summing to 16 min.", "r²SCAN single point with band energies (9 atoms, 756 k-points, bands at 548 k-points, spin-polarised): 44 s on 16 vCPUs (AMD EPYC).", "r²SCAN single point with density of states (9 atoms, 192 k-points, 1,536-point k-mesh for the density of states, spin-polarised): 22 s on 16 vCPUs (AMD EPYC).", "r²SCAN+SOC single point with density of states (9 atoms, 192 k-points, 1,536-point k-mesh for the density of states): 70 s on 16 vCPUs (AMD EPYC).", "Together these used 5.5 vCPU-hours."]}}